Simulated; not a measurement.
{"formula": "WCo6Al5", "space_group": "Cmmm", "property": "Bader charges", "method": {"name": "r²SCAN, with Bader's analysis of the density", "program": "our DFT code", "known_error": "In our tests on over 100 crystals, our DFT code's and VASP's mean charges of an element differed by 0.01 e in the median, and by about 0.3 e at most, in perchlorates, where our DFT code's match a calculation with all the electrons."}, "notes": ["Sites are numbered by element in the order of the structure's list, and are given only where an element's atoms differ by 0.05 e or more.", "A Bader charge is not an oxidation state: in a salt it's usually smaller, and in an alloy it also counts how the atoms share the space.", "Our own script averages the atoms' charges, and gives any maximum of the density on a bond between two like atoms of a non-metal or metalloid to those atoms.", "Electrons between the atoms, as in an electride, count as an atom's unless the density has a maximum there.", "The values leave out spin–orbit coupling.", "The remaining notes are on the crystal's structure and ground state.", "r²SCAN puts the magnetic metals Cr, Fe and Co too low in energy beside many of their compounds, so one that has been made can seem unstable, most of all where that element is among its competing phases.", "r²SCAN can give a metal moments that are too large, or that the real one lacks, and can choose the wrong order."], "caution": "The crystal's structure or ground state is in some doubt; see the notes after the results.", "structure": {"cell": {"a": 4.093, "b": 12.268, "c": 5.687}, "sites": [["W", "2a", 0, 0, 0], ["Co", "4l", 0, 0.5, 0.244], ["Co", "8n", 0, 0.1658, 0.2489], ["Al", "2d", 0, 0, 0.5], ["Al", "4i", 0, 0.3306, 0], ["Al", "4j", 0, 0.3334, 0.5]], "relaxed_in": "r²SCAN", "starting_structure": "a calculated one from the Alexandria database"}, "values": {"mean_charges_e": {"W": 0.25, "Co": -1.66, "Al": 1.95}, "charges_of_unlike_sites_e": {"Co1": -1.45, "Co2": -1.77, "Al1": 1.97, "Al2": 2.01, "Al3": 1.87}, "mean_basin_volumes_Å3": {"W": 15.1, "Co": 16.8, "Al": 5.4}}, "ground_state": {"method": "r²SCAN", "program": "our DFT code", "energy_above_hull_meV_per_atom": 25, "magnetic_order": "antiferromagnetic", "kind_of_order_is_decided_in_this_method": false}, "notes_on_the_results": {"notes": ["The remaining notes are on the crystal's structure and ground state.", "The magnetic order is undecided, since the lowest states are too close to rank with confidence."]}, "run_times": {"this_property": ["Our DFT code, r²SCAN single point with Bader charges (24 atoms, 288 k-points, spin-polarised): 82 s on 16 vCPUs (AMD EPYC)."]}}